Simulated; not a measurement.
{"pair": "Sc–Br", "atomic_numbers": [21, 35], "series": ["Short-range repulsion between Sc and another atom", "Short-range repulsion between Br and another atom"], "about": "The energy of two neutral atoms as they're pushed together, over that of the separate atoms in the same method. It sets how an ion scatters and slows in plasma etching, sputtering and implantation. Each value is that of the lowest electronic state found with the nuclei at rest. A real collision can be too fast to stay in that state, and can eject electrons, and in a solid the neighbours change the last few eV.", "method": "All-electron calculations in PySCF, spin-unrestricted, with scalar relativity (spin-free X2C), Gaussian nuclei, density fitting and no spin–orbit coupling. The basis is Dyall's uncontracted all-electron triple-zeta one, to which we added even-tempered diffuse functions, and d and f functions in its gaps. It has no counterpoise correction. Of the functionals, r²SCAN is the main one, and only ωB97M-V has a term for dispersion.", "search": "At each distance r²SCAN searched the spins and the numbers of filled σ, π, δ and φ orbitals, in the like double-zeta basis, with real orbitals and the symmetry C2v. It moved one electron at a time, tried the neighbouring distances' configurations and orbitals, and tried opposite spins on the two atoms. The other methods ranked up to twelve of its configurations within 2 eV of its lowest, in that basis. Its own lowest few and each of theirs were then run in the triple-zeta basis, where each method gives its lowest. They all start from r²SCAN's orbitals, so they can miss a state that it puts higher or lacks, as where Hartree–Fock would part the two spins further, or slide into another of the same symmetry. No solution's stability was tested, so one may be a saddle point, and too high. For each free atom, up to eight within 2 eV were run in every method. A d-block atom was also run from every high-spin filling of its s and d orbitals, and of their hybrids. Under about 100 eV, Hartree–Fock then made a like search of its own for the pair, and gives the lower of its two results. MP2 and CCSD(T) weren't run on that search's states.", "correlated_methods": "CCSD(T) is unrestricted MP2 in the triple-zeta basis, plus the difference between CCSD(T) and MP2 in the double-zeta one, without its highest empty orbitals. For the pair it's the lowest over the configurations that are lowest in r²SCAN, ωB97M-V or MP2. A run with an amplitude over 0.6 has broken down, and isn't counted, for the pair or for an atom. CCSD(T) also needs the same Hartree–Fock determinant in both bases. So under 100 eV it isn't given where a jump in the difference between their MP2 correlation energies suggests otherwise, as at about 0.2% of points. MP2 and CCSD(T) correlate the outer 36 of the 56 electrons, and are given only at distances where a gap still lies between those and the rest. In MP2 tests of four heavy pairs that freeze shallow shells, that raised the repulsion by up to 4% at 20 to 110 eV, and by up to 16% at a few eV.", "formulas": "ZBL, Kr–C and Molière aren't calculations of this pair. They're the general screened Coulomb formulas that simulators of sputtering and implantation use, with the last two on Firsov's screening length, as in SDTrimSP's manual (Mutzke et al., report IPP 2019-02).", "numerical_checks": "A sample of 89 pairs was searched again, about twice as widely. Atoms with open d shells are the hardest to search, and there is one such atom in 39 of those pairs, and two in 14. Of the sample's 1845 distances, the second search was over 0.05 eV lower at 5 (at worst by 0.08 eV, for Mg–La at 2.2 Å, or 4% of its energy of 2.11 eV), and the first at 4 (at worst by 0.12 eV, for Br–Zr at 2 Å, or 7.1% of its energy of -1.67 eV). At 24 test geometries of 12 pairs, a much finer grid, exact integrals on the same density, and dropping fewer nearly dependent functions each moved r²SCAN's repulsion by at most 0.004 eV, and at most 0.7%.", "lab_check": "This sort of pair hasn't been checked against measurements, which we have only for pairs of noble gases. Pairs of noble gases missed our check against 26 curves of 14 pairs, which were fitted to the scattering of fast beams between 1954 and 1974, and mostly come from one review (Leonas, Sov. Phys. Usp. 15, 266 (1973)). At the middles of those curves, from 0.4 to 78 eV, r²SCAN's closest approach is off by a mean 5.4% (the mark was 5%, the signed mean is +3.7% and the worst 13%), CCSD(T)'s by 5.4% and the ZBL formula's by 9.7%. In its changes between pairs, of a mean 0.61 Å, r²SCAN is off by 21% (the mark was a third), with the right sign in 219 of the 222 over 0.1 Å.", "doubts": ["Some of these results are doubtful; see the notes after them."], "free_atoms_in_r²SCAN": {"Sc": {"spin": 1, "highest_filled_level_eV": -3.69}, "Br": {"spin": 1, "highest_filled_level_eV": -7.75}}, "energies_eV": [{"distance_Å": 0.25, "r²SCAN": 7970.4, "LDA": 7951.9, "PBE0": 7967.2, "ωB97M-V": 7971.8, "Hartree–Fock": 7981.0, "MP2": 7974.0, "CCSD(T)": 7975.2, "ZBL": 7994.6, "Kr–C": 8007.6, "Molière": 7958.1}, {"distance_Å": 0.3, "r²SCAN": 5199.9, "LDA": 5183.9, "PBE0": 5197.3, "ωB97M-V": 5201.3, "Hartree–Fock": 5209.4, "MP2": 5202.8, "CCSD(T)": 5203.8, "ZBL": 5210.1, "Kr–C": 5268.2, "Molière": 5402.9}, {"distance_Å": 0.35, "r²SCAN": 3598.0, "LDA": 3583.8, "PBE0": 3595.7, "ωB97M-V": 3599.3, "Hartree–Fock": 3607.3, "MP2": 3601.2, "CCSD(T)": 3602.1, "ZBL": 3542.2, "Kr–C": 3607.9, "Molière": 3839.8}, {"distance_Å": 0.4, "r²SCAN": 2558.5, "LDA": 2546.3, "PBE0": 2557.3, "ωB97M-V": 2560.2, "Hartree–Fock": 2569.8, "MP2": 2561.4, "CCSD(T)": 2563.0, "ZBL": 2489.3, "Kr–C": 2547.4, "Molière": 2819.1}, {"distance_Å": 0.45, "r²SCAN": 1794.4, "LDA": 1785.0, "PBE0": 1793.3, "ωB97M-V": 1795.7, "Hartree–Fock": 1801.4, "MP2": 1795.6, "CCSD(T)": 1796.8, "ZBL": 1796.5, "Kr–C": 1843.0, "Molière": 2119.2}, {"distance_Å": 0.5, "r²SCAN": 1292.3, "LDA": 1284.5, "PBE0": 1291.7, "ωB97M-V": 1293.7, "Hartree–Fock": 1298.5, "MP2": 1293.1, "CCSD(T)": 1294.3, "ZBL": 1325.2, "Kr–C": 1360.5, "Molière": 1621.2}, {"distance_Å": 0.6, "r²SCAN": 729.9, "LDA": 724.1, "PBE0": 729.9, "ωB97M-V": 731.5, "Hartree–Fock": 736.2, "MP2": 730.7, "CCSD(T)": 732.0, "ZBL": 759.2, "Kr–C": 778.5, "Molière": 984.6}, {"distance_Å": 0.7, "r²SCAN": 450.4, "LDA": 445.5, "PBE0": 450.7, "ωB97M-V": 452.1, "Hartree–Fock": 457.6, "MP2": 451.1, "CCSD(T)": 452.7, "ZBL": 458.2, "Kr–C": 468.9, "Molière": 618.5}, {"distance_Å": 0.8, "r²SCAN": 291.0, "LDA": 286.3, "PBE0": 291.2, "ωB97M-V": 292.5, "Hartree–Fock": 299.0, "MP2": 291.3, "CCSD(T)": 293.2, "ZBL": 287.4, "Kr–C": 293.6, "Molière": 397.5}, {"distance_Å": 0.9, "r²SCAN": 190.0, "LDA": 185.7, "PBE0": 190.2, "ωB97M-V": 191.3, "Hartree–Fock": 197.6, "MP2": 189.9, "CCSD(T)": 191.9, "ZBL": 185.8, "Kr–C": 189.3, "Molière": 259.8}, {"distance_Å": 1.0, "r²SCAN": 123.4, "LDA": 120.3, "PBE0": 123.9, "ωB97M-V": 125.1, "Hartree–Fock": 129.5, "MP2": 124.2, "CCSD(T)": 125.5, "ZBL": 123.0, "Kr–C": 124.9, "Molière": 172.0}, {"distance_Å": 1.1, "r²SCAN": 81.0, "LDA": 78.06, "PBE0": 81.5, "ωB97M-V": 82.48, "Hartree–Fock": 86.55, "MP2": 81.77, "CCSD(T)": 82.74, "ZBL": 83.17, "Kr–C": 83.88, "Molière": 115.0}, {"distance_Å": 1.2, "r²SCAN": 54.18, "LDA": 51.91, "PBE0": 54.72, "ωB97M-V": 55.7, "Hartree–Fock": 59.47, "MP2": 55.18, "CCSD(T)": 55.97, "ZBL": 57.25, "Kr–C": 57.11, "Molière": 77.53}, {"distance_Å": 1.3, "r²SCAN": 36.52, "LDA": 33.83, "PBE0": 36.55, "ωB97M-V": 37.09, "Hartree–Fock": 41.11, "MP2": 36.57, "CCSD(T)": 37.29, "ZBL": 40.05, "Kr–C": 39.31, "Molière": 52.65}, {"distance_Å": 1.4, "r²SCAN": 23.4, "LDA": 20.99, "PBE0": 23.39, "ωB97M-V": 23.88, "Hartree–Fock": 27.6, "MP2": 23.34, "CCSD(T)": 24.08, "ZBL": 28.44, "Kr–C": 27.29, "Molière": 35.96}, {"distance_Å": 1.5, "r²SCAN": 14.35, "LDA": 12.22, "PBE0": 14.37, "ωB97M-V": 14.78, "Hartree–Fock": 18.17, "MP2": 14.23, "CCSD(T)": 14.96, "ZBL": 20.47, "Kr–C": 19.08, "Molière": 24.69}, {"distance_Å": 1.6, "r²SCAN": 8.07, "LDA": 6.185, "PBE0": 8.108, "ωB97M-V": 8.459, "Hartree–Fock": 11.51, "MP2": 7.917, "CCSD(T)": 8.608, "ZBL": 14.92, "Kr–C": 13.42, "Molière": 17.03}, {"distance_Å": 1.8, "r²SCAN": 0.748, "LDA": -0.747, "PBE0": 0.818, "ωB97M-V": 1.048, "Hartree–Fock": 3.435, "MP2": 0.583, "CCSD(T)": 1.135, "ZBL": 8.205, "Kr–C": 6.727, "Molière": 8.192}, {"distance_Å": 2.0, "r²SCAN": -2.555, "LDA": -3.737, "PBE0": -2.441, "ωB97M-V": -2.304, "Hartree–Fock": -0.496, "MP2": -2.681, "CCSD(T)": -2.274, "ZBL": 4.69, "Kr–C": 3.421, "Molière": 3.99}, {"distance_Å": 2.2, "r²SCAN": -4.058, "LDA": -4.76, "PBE0": -3.718, "ωB97M-V": -3.584, "Hartree–Fock": -2.522, "MP2": -3.889, "CCSD(T)": -3.591, "ZBL": 2.767, "Kr–C": 1.759, "Molière": 1.963}], "closest_approach": {"about": "The turning point of a head-on collision with that energy in the centre-of-mass frame, by interpolating each method's energies.", "values": [{"energy_eV": 1, "distance_Å": {"r²SCAN": 1.789, "LDA": 1.732, "PBE0": 1.792, "ωB97M-V": 1.802, "Hartree–Fock": 1.907, "MP2": 1.783, "CCSD(T)": 1.806, "ZBL": 2.614, "Kr–C": 2.372, "Molière": 2.392}, "formulas'_errors_in_%_of_r²SCAN's_distance": {"ZBL": 46.1, "Kr–C": 32.5, "Molière": 33.7}, "of_the_methods_but_Hartree–Fock": {"spread_in_%_of_r²SCAN's_distance": 4.1, "against_ZBL": "all stop the atoms closer together"}}, {"energy_eV": 3, "distance_Å": {"r²SCAN": 1.72, "LDA": 1.673, "PBE0": 1.722, "ωB97M-V": 1.73, "Hartree–Fock": 1.816, "MP2": 1.715, "CCSD(T)": 1.733, "ZBL": 2.169, "Kr–C": 2.039, "Molière": 2.08}, "formulas'_errors_in_%_of_r²SCAN's_distance": {"ZBL": 26.1, "Kr–C": 18.6, "Molière": 20.9}, "of_the_methods_but_Hartree–Fock": {"spread_in_%_of_r²SCAN's_distance": 3.5, "against_ZBL": "all stop the atoms closer together"}}, {"energy_eV": 10, "distance_Å": {"r²SCAN": 1.565, "LDA": 1.533, "PBE0": 1.566, "ωB97M-V": 1.572, "Hartree–Fock": 1.628, "MP2": 1.563, "CCSD(T)": 1.575, "ZBL": 1.732, "Kr–C": 1.685, "Molière": 1.745}, "formulas'_errors_in_%_of_r²SCAN's_distance": {"ZBL": 10.7, "Kr–C": 7.6, "Molière": 11.5}, "of_the_methods_but_Hartree–Fock": {"spread_in_%_of_r²SCAN's_distance": 2.7, "against_ZBL": "all stop the atoms closer together"}}, {"energy_eV": 30, "distance_Å": {"r²SCAN": 1.345, "LDA": 1.326, "PBE0": 1.345, "ωB97M-V": 1.349, "Hartree–Fock": 1.379, "MP2": 1.345, "CCSD(T)": 1.351, "ZBL": 1.384, "Kr–C": 1.374, "Molière": 1.448}, "formulas'_errors_in_%_of_r²SCAN's_distance": {"ZBL": 2.9, "Kr–C": 2.1, "Molière": 7.6}, "of_the_methods_but_Hartree–Fock": {"spread_in_%_of_r²SCAN's_distance": 1.8, "against_ZBL": "all stop the atoms closer together"}}, {"energy_eV": 100, "distance_Å": {"r²SCAN": 1.05, "LDA": 1.042, "PBE0": 1.051, "ωB97M-V": 1.053, "Hartree–Fock": 1.063, "MP2": 1.051, "CCSD(T)": 1.054, "ZBL": 1.052, "Kr–C": 1.055, "Molière": 1.135}, "formulas'_errors_in_%_of_r²SCAN's_distance": {"ZBL": 0.3, "Kr–C": 0.6, "Molière": 8.2}, "of_the_methods_but_Hartree–Fock": {"spread_in_%_of_r²SCAN's_distance": 1.1, "against_ZBL": "they disagree on the sign"}}, {"energy_eV": 300, "distance_Å": {"r²SCAN": 0.793, "LDA": 0.789, "PBE0": 0.793, "ωB97M-V": 0.794, "Hartree–Fock": 0.799, "MP2": 0.793, "CCSD(T)": 0.795, "ZBL": 0.791, "Kr–C": 0.795, "Molière": 0.866}, "formulas'_errors_in_%_of_r²SCAN's_distance": {"ZBL": -0.3, "Kr–C": 0.3, "Molière": 9.2}, "of_the_methods_but_Hartree–Fock": {"spread_in_%_of_r²SCAN's_distance": 0.7, "against_ZBL": "they disagree on the sign"}}, {"energy_eV": 1000, "distance_Å": {"r²SCAN": 0.543, "LDA": 0.542, "PBE0": 0.543, "ωB97M-V": 0.543, "Hartree–Fock": 0.544, "MP2": 0.543, "CCSD(T)": 0.543, "ZBL": 0.549, "Kr–C": 0.554, "Molière": 0.597}, "formulas'_errors_in_%_of_r²SCAN's_distance": {"ZBL": 1.2, "Kr–C": 2.1, "Molière": 10.0}, "of_the_methods_but_Hartree–Fock": {"spread_in_%_of_r²SCAN's_distance": 0.3, "against_ZBL": "all stop the atoms closer together"}}, {"energy_eV": 3000, "distance_Å": {"r²SCAN": 0.3766, "LDA": 0.3759, "PBE0": 0.3765, "ωB97M-V": 0.3767, "Hartree–Fock": 0.3771, "MP2": 0.3767, "CCSD(T)": 0.3768, "ZBL": 0.373, "Kr–C": 0.376, "Molière": 0.3896}, "formulas'_errors_in_%_of_r²SCAN's_distance": {"ZBL": -0.9, "Kr–C": -0.1, "Molière": 3.5}, "of_the_methods_but_Hartree–Fock": {"spread_in_%_of_r²SCAN's_distance": 0.2, "against_ZBL": "all stop the atoms farther apart"}}]}, "momentum_transfer_cross_section": {"about": "The classical scattering integral of 1 − cos θ over the impact area, at that energy in the centre-of-mass frame, by our own quadrature. A calculated curve counts only where it's positive, so the pair's attraction is left out. The nuclear stopping is the energy that the moving atom loses to one at rest, integrated over the impact area, and so is that area times half its loss in a head-on collision. It's for the elements' mean masses, and leaves out electronic stopping.", "values": [{"energy_eV": 100, "area_Å²": {"r²SCAN": 4.12, "LDA": 4.05, "PBE0": 4.13, "ωB97M-V": 4.15, "Hartree–Fock": 4.26, "MP2": 4.14, "CCSD(T)": 4.16, "ZBL": 4.12, "Kr–C": 4.13, "Molière": 4.71}, "formulas'_errors_in_%_of_r²SCAN's_area": {"ZBL": 0.0, "Kr–C": 0.3, "Molière": 14.4}, "nuclear_stopping": {"Sc on Br": {"energy_in_the_laboratory_eV": 156, "eV_Å²": {"r²SCAN": 297.0, "ZBL": 297.0}}, "Br on Sc": {"energy_in_the_laboratory_eV": 278, "eV_Å²": {"r²SCAN": 527.0, "ZBL": 527.0}}}}, {"energy_eV": 300, "area_Å²": {"r²SCAN": 2.44, "LDA": 2.42, "PBE0": 2.45, "ωB97M-V": 2.45, "Hartree–Fock": 2.49, "MP2": 2.45, "CCSD(T)": 2.46, "ZBL": 2.4, "Kr–C": 2.43, "Molière": 2.86}, "formulas'_errors_in_%_of_r²SCAN's_area": {"ZBL": -1.9, "Kr–C": -0.7, "Molière": 17.0}, "nuclear_stopping": {"Sc on Br": {"energy_in_the_laboratory_eV": 469, "eV_Å²": {"r²SCAN": 528.0, "ZBL": 518.0}}, "Br on Sc": {"energy_in_the_laboratory_eV": 833, "eV_Å²": {"r²SCAN": 938.0, "ZBL": 920.0}}}}, {"energy_eV": 1000, "area_Å²": {"r²SCAN": 1.19, "LDA": 1.19, "PBE0": 1.2, "ωB97M-V": 1.2, "Hartree–Fock": 1.2, "MP2": 1.2, "CCSD(T)": 1.2, "ZBL": 1.21, "Kr–C": 1.23, "Molière": 1.45}, "formulas'_errors_in_%_of_r²SCAN's_area": {"ZBL": 1.2, "Kr–C": 2.8, "Molière": 21.4}, "nuclear_stopping": {"Sc on Br": {"energy_in_the_laboratory_eV": 1563, "eV_Å²": {"r²SCAN": 860.0, "ZBL": 871.0}}, "Br on Sc": {"energy_in_the_laboratory_eV": 2777, "eV_Å²": {"r²SCAN": 1530.0, "ZBL": 1550.0}}}}, {"energy_eV": 3000, "area_Å²": {"r²SCAN": 0.587, "LDA": 0.585, "PBE0": 0.587, "ωB97M-V": 0.587, "Hartree–Fock": 0.588, "MP2": 0.587, "CCSD(T)": 0.587, "ZBL": 0.586, "Kr–C": 0.597, "Molière": 0.669}, "formulas'_errors_in_%_of_r²SCAN's_area": {"ZBL": -0.2, "Kr–C": 1.7, "Molière": 14.0}, "nuclear_stopping": {"Sc on Br": {"energy_in_the_laboratory_eV": 4688, "eV_Å²": {"r²SCAN": 1270.0, "ZBL": 1270.0}}, "Br on Sc": {"energy_in_the_laboratory_eV": 8332, "eV_Å²": {"r²SCAN": 2250.0, "ZBL": 2250.0}}}}]}, "electronic_states": {"about": "In r²SCAN. The screening is the energy as a share of the bare nuclei's repulsion. The spin is the excess of electrons with one spin over those with the other, or 2S. Where S² is well over S(S + 1), the determinant mixes several spin states, and its spin needn't be the true ground state's. Other methods' spins are given where their lowest configuration's differs. A dipole is positive if the second atom's end is. The next configuration's energy is over the lowest's, and is given only where one that was run lies within 1 eV. It has to differ in its numbers of σ, π, δ or φ electrons, or of doubly filled orbitals.", "values": [{"distance_Å": 0.25, "screening": 0.188, "electrons": "24 σ, 24 π, 8 δ", "spin": 0, "S²": 0.0, "highest_filled_level_eV": -4.45, "dipole_D": 2.8, "starts_tried": 5}, {"distance_Å": 0.3, "screening": 0.147, "electrons": "24 σ, 24 π, 8 δ", "spin": 0, "S²": 0.0, "highest_filled_level_eV": -4.08, "dipole_D": 1.76, "starts_tried": 7}, {"distance_Å": 0.35, "screening": 0.119, "electrons": "24 σ, 24 π, 8 δ", "spin": 0, "S²": 0.0, "highest_filled_level_eV": -3.9, "dipole_D": 0.97, "starts_tried": 8}, {"distance_Å": 0.4, "screening": 0.0967, "electrons": "24 σ, 24 π, 8 δ", "spin": 0, "S²": 0.0, "highest_filled_level_eV": -4.17, "dipole_D": 0.12, "starts_tried": 6}, {"distance_Å": 0.45, "screening": 0.0763, "electrons": "24 σ, 24 π, 8 δ", "spin": 0, "S²": 0.0, "highest_filled_level_eV": -5.3, "dipole_D": -3.11, "starts_tried": 5}, {"distance_Å": 0.5, "screening": 0.061, "electrons": "24 σ, 24 π, 8 δ", "spin": 0, "S²": 0.0, "highest_filled_level_eV": -5.01, "dipole_D": -3.15, "starts_tried": 5}, {"distance_Å": 0.6, "screening": 0.0414, "electrons": "24 σ, 24 π, 8 δ", "spin": 0, "S²": 0.0, "highest_filled_level_eV": -5.11, "dipole_D": -2.77, "starts_tried": 5}, {"distance_Å": 0.7, "screening": 0.0298, "electrons": "24 σ, 24 π, 8 δ", "spin": 0, "S²": 0.0, "highest_filled_level_eV": -4.58, "dipole_D": -2.3, "starts_tried": 8}, {"distance_Å": 0.8, "screening": 0.022, "electrons": "24 σ, 24 π, 8 δ", "spin": 0, "S²": 0.0, "highest_filled_level_eV": -3.06, "dipole_D": -1.74, "starts_tried": 13}, {"distance_Å": 0.9, "screening": 0.0162, "electrons": "24 σ, 24 π, 8 δ", "spin": 0, "S²": 0.0, "highest_filled_level_eV": -2.11, "dipole_D": -1.22, "spin_in_other_methods": {"Hartree–Fock": 2}, "next_configuration_eV": 0.19, "starts_tried": 17}, {"distance_Å": 1.0, "screening": 0.0117, "electrons": "25 σ, 25 π, 6 δ", "spin": 4, "S²": 6.01, "highest_filled_level_eV": -3.2, "dipole_D": 0.39, "spin_in_other_methods": {"LDA": 2}, "next_configuration_eV": 0.25, "starts_tried": 22}, {"distance_Å": 1.1, "screening": 0.00842, "electrons": "25 σ, 25 π, 6 δ", "spin": 4, "S²": 6.01, "highest_filled_level_eV": -2.88, "dipole_D": 0.34, "spin_in_other_methods": {"LDA": 2, "ωB97M-V": 2, "CCSD(T)": 2}, "next_configuration_eV": 0.2, "starts_tried": 22}, {"distance_Å": 1.2, "screening": 0.00614, "electrons": "26 σ, 24 π, 6 δ", "spin": 4, "S²": 6.01, "highest_filled_level_eV": -2.89, "dipole_D": 0.63, "spin_in_other_methods": {"LDA": 2, "ωB97M-V": 2, "CCSD(T)": 2}, "next_configuration_eV": 0.32, "starts_tried": 23}, {"distance_Å": 1.3, "screening": 0.00449, "electrons": "27 σ, 24 π, 5 δ", "spin": 2, "S²": 2.02, "highest_filled_level_eV": -3.31, "dipole_D": 0.05, "spin_in_other_methods": {"LDA": 0, "PBE0": 0, "ωB97M-V": 0, "Hartree–Fock": "0, though it failed on another state, which may be lower", "MP2": "0, though it failed on another state, which may be lower", "CCSD(T)": "0, though it failed on another state, which may be lower"}, "next_configuration_eV": 0.05, "starts_tried": 18}, {"distance_Å": 1.4, "screening": 0.0031, "electrons": "28 σ, 24 π, 4 δ", "spin": 0, "S²": 0.0, "highest_filled_level_eV": -3.74, "dipole_D": -0.93, "next_configuration_eV": 0.34, "starts_tried": 15}, {"distance_Å": 1.5, "screening": 0.00203, "electrons": "28 σ, 24 π, 4 δ", "spin": 0, "S²": 0.0, "highest_filled_level_eV": -3.67, "dipole_D": -1.14, "next_configuration_eV": 0.47, "starts_tried": 12}, {"distance_Å": 1.6, "screening": 0.00122, "electrons": "28 σ, 24 π, 4 δ", "spin": 0, "S²": 0.0, "highest_filled_level_eV": -3.67, "dipole_D": -1.12, "next_configuration_eV": 0.46, "starts_tried": 12}, {"distance_Å": 1.8, "screening": 0.000127, "electrons": "28 σ, 24 π, 4 δ", "spin": 0, "S²": 0.0, "highest_filled_level_eV": -3.78, "dipole_D": -1.02, "next_configuration_eV": 0.26, "starts_tried": 14}, {"distance_Å": 2.0, "screening": -0.000483, "electrons": "27 σ, 24 π, 5 δ", "spin": 2, "S²": 2.0, "highest_filled_level_eV": -2.8, "dipole_D": -2.49, "spin_in_other_methods": {"LDA": 0, "PBE0": 0, "ωB97M-V": 0, "MP2": 0, "CCSD(T)": 0}, "next_configuration_eV": 0.03, "starts_tried": 15}, {"distance_Å": 2.2, "screening": -0.000844, "electrons": "27 σ, 24 π, 5 δ", "spin": 2, "S²": 2.0, "highest_filled_level_eV": -3.2, "dipole_D": -3.07, "spin_in_other_methods": {"LDA": 0, "ωB97M-V": 0, "MP2": 0, "CCSD(T)": 0}, "next_configuration_eV": 0.31, "starts_tried": 15}]}, "convergence_with_the_basis": [{"distance_Å": 0.4, "r²SCAN_eV": {"double_zeta": 2581.0, "triple_zeta": 2558.5, "quadruple_zeta": 2557.1}, "triple_over_quadruple_in_%": 0.1}, {"distance_Å": 0.8, "r²SCAN_eV": {"double_zeta": 295.5, "triple_zeta": 291.0, "quadruple_zeta": 290.1}, "triple_over_quadruple_in_%": 0.3}, {"distance_Å": 1.3, "r²SCAN_eV": {"double_zeta": 37.21, "triple_zeta": 36.52, "quadruple_zeta": 36.42}, "triple_over_quadruple_in_%": 0.3}, {"distance_Å": 1.6, "r²SCAN_eV": {"double_zeta": 8.201, "triple_zeta": 8.07, "quadruple_zeta": 8.05}, "triple_over_quadruple_in_%": 0.2}], "against_VASP": {"about": "How close VASP's PAW files can come. These are other runs than those above: r²SCAN without spin and with Fermi smearing of 0.3 eV, for the pair and its atoms, so that both codes treat spin and occupations alike. The values are free energies. VASP had its PBE-made files, a cubic box of 11 Å and the stated cutoff. Its error is against PySCF with all electrons, and includes those of its frozen cores, its overlapping spheres, its cutoff and its box, and that of PySCF's basis. The box's reached 3.5% in tests with Cs, at 3 eV. VASP's error is given as a percentage only where the all-electron repulsion is over 3 eV. A null is a run that didn't converge or finish, as VASP's may not where its spheres overlap far.", "values": [{"distance_Å": 0.9, "all_electrons_eV": 190.0, "VASP_eV": {"Sc and Br at 400 eV": 81.4, "Sc_sv and Br at 400 eV": 143.2, "Sc_sv_GW and Br_GW at 900 eV": 171.4}, "error_in_%": {"Sc and Br at 400 eV": -57.2, "Sc_sv and Br at 400 eV": -24.7, "Sc_sv_GW and Br_GW at 900 eV": -9.8}}, {"distance_Å": 1.0, "all_electrons_eV": 124.1, "VASP_eV": {"Sc and Br at 400 eV": 66.11, "Sc_sv and Br at 400 eV": 97.13, "Sc_sv_GW and Br_GW at 900 eV": 113.3}, "error_in_%": {"Sc and Br at 400 eV": -46.7, "Sc_sv and Br at 400 eV": -21.7, "Sc_sv_GW and Br_GW at 900 eV": -8.7}}, {"distance_Å": 1.1, "all_electrons_eV": 81.73, "VASP_eV": {"Sc and Br at 400 eV": 53.86, "Sc_sv and Br at 400 eV": 67.56, "Sc_sv_GW and Br_GW at 900 eV": 75.88}, "error_in_%": {"Sc and Br at 400 eV": -34.1, "Sc_sv and Br at 400 eV": -17.3, "Sc_sv_GW and Br_GW at 900 eV": -7.2}}, {"distance_Å": 1.2, "all_electrons_eV": 54.98, "VASP_eV": {"Sc and Br at 400 eV": 43.81, "Sc_sv and Br at 400 eV": 48.24, "Sc_sv_GW and Br_GW at 900 eV": 51.93}, "error_in_%": {"Sc and Br at 400 eV": -20.3, "Sc_sv and Br at 400 eV": -12.3, "Sc_sv_GW and Br_GW at 900 eV": -5.5}}, {"distance_Å": 1.3, "all_electrons_eV": 36.65, "VASP_eV": {"Sc and Br at 400 eV": 34.26, "Sc_sv and Br at 400 eV": 34.13, "Sc_sv_GW and Br_GW at 900 eV": 35.23}, "error_in_%": {"Sc and Br at 400 eV": -6.5, "Sc_sv and Br at 400 eV": -6.9, "Sc_sv_GW and Br_GW at 900 eV": -3.9}}, {"distance_Å": 1.4, "all_electrons_eV": 23.63, "VASP_eV": {"Sc and Br at 400 eV": 24.8, "Sc_sv and Br at 400 eV": 23.12, "Sc_sv_GW and Br_GW at 900 eV": 23.09}, "error_in_%": {"Sc and Br at 400 eV": 4.9, "Sc_sv and Br at 400 eV": -2.2, "Sc_sv_GW and Br_GW at 900 eV": -2.3}}, {"distance_Å": 1.5, "all_electrons_eV": 14.6, "VASP_eV": {"Sc and Br at 400 eV": 16.45, "Sc_sv and Br at 400 eV": 14.77, "Sc_sv_GW and Br_GW at 900 eV": 14.4}, "error_in_%": {"Sc and Br at 400 eV": 12.7, "Sc_sv and Br at 400 eV": 1.2, "Sc_sv_GW and Br_GW at 900 eV": -1.3}}, {"distance_Å": 1.6, "all_electrons_eV": 8.309, "VASP_eV": {"Sc and Br at 400 eV": 9.791, "Sc_sv and Br at 400 eV": 8.61, "Sc_sv_GW and Br_GW at 900 eV": 8.229}, "error_in_%": {"Sc and Br at 400 eV": 17.8, "Sc_sv and Br at 400 eV": 3.6, "Sc_sv_GW and Br_GW at 900 eV": -1.0}}, {"distance_Å": 1.8, "all_electrons_eV": 0.931, "VASP_eV": {"Sc and Br at 400 eV": 1.431, "Sc_sv and Br at 400 eV": 1.097, "Sc_sv_GW and Br_GW at 900 eV": 0.887}}, {"distance_Å": 2.0, "all_electrons_eV": -2.438, "VASP_eV": {"Sc and Br at 400 eV": -2.37, "Sc_sv and Br at 400 eV": -2.37, "Sc_sv_GW and Br_GW at 900 eV": -2.467}}, {"distance_Å": 2.2, "all_electrons_eV": -3.774, "VASP_eV": {"Sc and Br at 400 eV": -3.816, "Sc_sv and Br at 400 eV": -3.741, "Sc_sv_GW and Br_GW at 900 eV": -3.79}}]}, "notes_on_the_results": {"doubts": ["At 1.1 Å a coupled-cluster amplitude is over 0.25, so one determinant describes the pair poorly, and MP2 and CCSD(T) are less sure there."]}, "run_times": ["a free atom's levels in PySCF, in r²SCAN and then Hartree–Fock, to choose its frozen core, 2 runs (1 atoms): 5 to 15 s each on 16 vCPUs (AMD EPYC).", "all-electron runs of a free atom in PySCF: a search of its configurations in r²SCAN, and then LDA, PBE0, ωB97M-V, Hartree–Fock, MP2 and CCSD(T), 2 runs (1 atoms): 24 to 42 s each on 16 vCPUs (AMD EPYC).", "all-electron runs of the pair at each distance in PySCF: a search of its configurations in r²SCAN, and then LDA, PBE0, ωB97M-V, Hartree–Fock, MP2 and CCSD(T) (2 atoms): 4,121 s on 32 vCPUs (AMD EPYC).", "a search of the pair's configurations, in all-electron Hartree–Fock in PySCF (2 atoms): 1,125 s on 16 vCPUs (AMD EPYC).", "all-electron runs of a free atom in PySCF, from each high-spin filling of its s and d orbitals: r²SCAN, LDA, PBE0, ωB97M-V, Hartree–Fock, MP2 and CCSD(T) (1 atoms): 57 s on 16 vCPUs (AMD EPYC).", "all-electron r²SCAN single points without spin in PySCF, of the pair and its atoms (2 atoms): 79 s on 16 vCPUs (AMD EPYC)."]}